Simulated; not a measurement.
{"formula": "Ca3Cr2O8", "space_group": "C2", "property": "phonon spectrum", "method": {"name": "harmonic phonons by finite displacements in r²SCAN+U", "program": "Our DFT code for the forces and phonopy 4.13 for the interpolation, with our own scripts for the force constants and sums", "known_error": "In our tests of r²SCAN, 11 of 136 crystals with a measured structure had an imaginary mode, and in 7 crystals whose lowest mode was at 20i to 73i cm⁻¹, VASP's lay within 9 cm⁻¹ of it."}, "notes": ["The force constants are from frozen waves at 6 distinct wavevectors, on a superlattice that is at least 10 Å across.", "The LO–TO splitting is from Born charges and ε∞ found by perturbation theory in our DFT code with PBEsol+U, on the crystal as relaxed in PBEsol+U, with a U of 2.8 eV on Cr, so the longitudinal modes and the highest frequency are less sure than the rest.", "The optical frequencies at Γ are without the shift of the longitudinal modes.", "The zone's boundary is listed only where a wave doubles the cell.", "The dispersion's lines are in the reciprocal axes of the conventional cell, and run from Γ up to the wave that doubles the primitive cell. A point with * is interpolated, which is least sure for the lowest branches, and can make a real mode imaginary. At ζ = 0 the longitudinal modes have their shift for that direction.", "A negative frequency is an imaginary one.", "Wavevectors q are in the reciprocal axes of the conventional cell.", "The remaining notes are on the crystal's structure and ground state.", "r²SCAN+U can choose the wrong magnetic order, or give one to a crystal that really has none.", "With a U, an order of the d orbitals can distort a crystal far more than it really does."], "caution": "Some of these results are doubtful; see the notes after them.", "structure": {"cell": {"a": 9.536, "b": 5.368, "c": 7.102, "beta": 116.85}, "sites": [["Ca", "2a", 0, 0, 0], ["Ca", "4c", 0.1988, 0.0576, 0.5973], ["Cr", "4c", 0.0971, 0.5557, 0.7893], ["O", "4c", 0.0063, 0.2774, 0.7061], ["O", "4c", 0.0418, 0.7818, 0.321], ["O", "4c", 0.1734, 0.6197, 0.0471], ["O", "4c", 0.2401, 0.5942, 0.7087]], "relaxed_in": "r²SCAN+U (U = 1 eV on Cr)", "starting_structure": "a guess, made by putting other elements into another crystal's structure, and relaxing or resizing it with learned potentials"}, "values": {"has_imaginary_modes": true, "most_imaginary_frequency_cm-1": -60, "most_imaginary_at": "q = (1, 0, 0)", "highest_frequency_cm-1": 955, "optical_frequencies_at_gamma_cm-1": [71, 93, 103, 108, 119, 124, 135, 158, 164, 171, 179, 183, 197, 212, 214, 244, 272, 276, 301, 306, 306, 338, 339, 366, 372, 401, 421, 456, 731, 749, 787, 797, 816, 859, 875, 879], "highest_longitudinal_frequency_at_gamma_cm-1": 941, "frequencies_at_zone_boundary_cm-1": {"q = (1, 0, 0)": [-60, 61, 76, 96, 109, 122, 156, 157, 164, 165, 169, 171, 188, 192, 216, 220, 222, 232, 235, 258, 262, 273, 299, 303, 348, 348, 372, 374, 395, 412, 445, 738, 755, 783, 809, 841, 860, 898, 904], "q = (1, 0, 1/2)": [-55, 11, 76, 103, 109, 128, 135, 143, 148, 154, 175, 180, 186, 196, 204, 226, 230, 233, 247, 263, 285, 285, 298, 326, 335, 337, 346, 363, 399, 433, 448, 733, 765, 781, 800, 856, 856, 874, 912], "q = (1/2, 1/2, 0)": [-19, 78, 86, 98, 106, 128, 138, 146, 154, 161, 166, 176, 187, 205, 212, 217, 224, 226, 243, 261, 269, 286, 300, 303, 337, 345, 347, 384, 392, 422, 441, 734, 777, 791, 810, 821, 853, 872, 915], "q = (0, 0, 1/2)": [21, 45, 61, 71, 82, 118, 121, 128, 134, 138, 168, 173, 176, 182, 192, 197, 203, 216, 235, 241, 262, 303, 311, 339, 353, 363, 382, 391, 395, 441, 447, 735, 753, 791, 798, 829, 847, 868, 955], "q = (1/2, 1/2, 1/2)": [23, 61, 82, 94, 114, 123, 131, 147, 149, 169, 174, 180, 186, 196, 206, 209, 232, 239, 249, 256, 267, 293, 296, 326, 327, 344, 350, 375, 382, 430, 434, 732, 782, 798, 808, 826, 852, 878, 913]}, "dispersion_cm-1": {"(ζ, 0, 0)": {"ζ = 0": [0, 0, 0, 74, 100, 103, 108, 121, 135, 149, 158, 171, 179, 183, 187, 197, 212, 220, 258, 272, 294, 302, 306, 310, 339, 357, 368, 372, 401, 421, 456, 734, 749, 787, 809, 854, 859, 875, 900], "ζ = 1/2*": [30, 41, 59, 81, 99, 117, 130, 134, 151, 155, 161, 175, 185, 189, 192, 205, 216, 225, 246, 266, 279, 288, 299, 318, 347, 355, 363, 378, 399, 415, 450, 733, 755, 785, 815, 843, 853, 885, 908], "ζ = 1": [-60, 61, 76, 96, 109, 122, 156, 157, 164, 165, 169, 171, 188, 192, 216, 220, 222, 232, 235, 258, 262, 273, 299, 303, 348, 348, 372, 374, 395, 412, 445, 738, 755, 783, 809, 841, 860, 898, 904]}, "(0, ζ, 0)": {"ζ = 0": [0, 0, 0, 71, 93, 103, 119, 124, 132, 145, 163, 171, 173, 179, 192, 206, 214, 244, 271, 273, 276, 301, 306, 306, 338, 346, 366, 372, 401, 421, 457, 731, 767, 797, 816, 820, 867, 879, 895], "ζ = 1/2*": [25, 73, 102, 104, 109, 123, 130, 135, 162, 163, 170, 172, 193, 193, 203, 208, 228, 230, 247, 265, 267, 295, 297, 297, 338, 350, 356, 367, 401, 413, 441, 742, 767, 790, 808, 843, 846, 869, 911], "ζ = 1": [-60, 61, 76, 96, 109, 122, 156, 157, 164, 165, 169, 171, 188, 192, 216, 220, 222, 232, 235, 258, 262, 273, 299, 303, 348, 348, 372, 374, 395, 412, 445, 738, 755, 783, 809, 841, 860, 898, 904]}, "(0, 0, ζ)": {"ζ = 0": [0, 0, 0, 72, 94, 103, 108, 119, 124, 135, 158, 168, 171, 179, 183, 197, 212, 219, 247, 272, 292, 303, 306, 321, 339, 366, 372, 397, 401, 422, 456, 739, 749, 787, 799, 820, 859, 875, 941], "ζ = 1/24*": [-4, 7, 16, 72, 94, 102, 108, 119, 124, 136, 159, 168, 172, 178, 184, 197, 211, 219, 247, 272, 292, 303, 307, 321, 340, 366, 372, 398, 401, 422, 456, 739, 749, 787, 799, 820, 859, 875, 941], "ζ = 1/4*": [12, 30, 65, 84, 90, 100, 103, 119, 131, 141, 155, 166, 176, 183, 186, 198, 204, 223, 240, 256, 282, 306, 308, 323, 352, 366, 371, 398, 399, 428, 454, 737, 751, 789, 799, 823, 854, 871, 948], "ζ = 1/2": [21, 45, 61, 71, 82, 118, 121, 128, 134, 138, 168, 173, 176, 182, 192, 197, 203, 216, 235, 241, 262, 303, 311, 339, 353, 363, 382, 391, 395, 441, 447, 735, 753, 791, 798, 829, 847, 868, 955]}}, "density_of_states": {"bin_width_cm-1": 50, "percent_of_modes": [2, 7, 11, 16, 11, 9, 9, 9, 5, 0, 0, 0, 0, 0, 3, 5, 5, 5, 2, 0], "percent_imaginary": 0.7}, "mean_frequency_cm-1": null, "zero_point_energy_meV_per_atom": null, "vibrational_entropy_J_per_K_mol_atoms": null, "isochoric_heat_capacity_J_per_K_mol_atoms": null}, "ground_state": {"method": "r²SCAN+U", "program": "our DFT code", "energy_above_hull_meV_per_atom": 52, "magnetic_order": "ferromagnetic"}, "notes_on_the_results": {"notes": ["There are imaginary modes at 3 of the 6 wavevectors that were calculated. The lowest calculated mode is 60i cm⁻¹ at the zone-boundary point q = (1, 0, 0). It has 70% of its kinetic energy on O and 20% on Ca. O moves furthest. So the crystal would distort at 0 K, unless zero-point motion prevents it. Heat can make such a structure stable, which harmonic phonons can't show.", "The sums over the modes don't count as values, since they need every mode to be real. With every imaginary mode, which is 0.7% of all, taken as a real one of the same size, the sums over the zone give a mean frequency of 349 cm⁻¹, a zero-point energy of 64.9 meV per atom, and at 298 K an entropy of 22.8 and a heat capacity of 19.3 J/(K·mol of atoms). The lowest gap in the spectrum runs from 402 to 411 cm⁻¹.", "The forces are those of its calculated ferromagnetic order at 0 K.", "Its d or f orbitals are ordered, and how its modes split depends on which of their states the search found.", "The remaining notes are on the crystal's structure and ground state.", "The crystal's relaxation began in space group R-3m with 13 atoms in the primitive cell, and didn't keep that symmetry.", "In our tests on oxides of tetravalent or pentavalent Cr, so narrow a gap in r²SCAN with a U was typically a quarter of HSE06's. So it may be several times too narrow, though the only one that we could set against measurement was too wide."]}, "run_times": {"this_property": ["Our DFT code, r²SCAN+U single point, 179 runs (spin-polarised): from 34 s (13 atoms, 384 k-points) to 2.5 min (26 atoms, 192 k-points) on 16 vCPUs (AMD EPYC), summing to 5.1 h.", "Our DFT code, PBEsol+U single point, 4 runs (13 atoms, spin-polarised): from 8 s (36 k-points, light settings) to 15 s (60 k-points) on 4 vCPUs (AMD EPYC), summing to 45 s.", "Our DFT code, PBEsol+U single point, 2 runs (13 atoms, spin-polarised): 16 s (245 k-points) and 17 s (288 k-points) on 16 vCPUs (AMD EPYC).", "Our DFT code, PBEsol+U search for the lowest filling of the orbitals, 2 runs (13 atoms, 18 k-points, spin-polarised, light settings): 8 to 57 s each on 4 vCPUs (AMD EPYC).", "Our DFT code, PBEsol+U relaxation (13 atoms, 108 k-points, spin-polarised, 6 steps): 12 s on 16 vCPUs (AMD EPYC).", "Our DFT code, PBEsol+U single point with band energies, 3 runs (13 atoms, 245 k-points, spin-polarised): from 17 s (bands at 15 k-points) to 39 s (bands at 232 k-points) on 16 vCPUs (AMD EPYC), summing to 74 s.", "Our DFT code, PBEsol+U DFPT permittivity and Born charges with their ground state (13 atoms, 245 k-points, further k-points of its own for the field's response, spin-polarised): 65 s on 16 vCPUs (AMD EPYC).", "phonopy, phonon spectrum and thermal properties from given force constants (13 atoms): 11 s on 4 vCPUs (Intel Xeon).", "phonopy, phonon density of states from given force constants (13 atoms): 6 s on 4 vCPUs (Intel Xeon).", "phonopy, phonon dispersion from given force constants (13 atoms): 3 s on 4 vCPUs (Intel Xeon).", "Together these used 82 vCPU-hours."]}}